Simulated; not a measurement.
{"material": "In₀.₁₂₅Al₀.₇₅Ga₀.₁₂₅N/Al₀.₁₂₅Ga₀.₈₇₅N on GaN(0001)", "family": "junctions of wurtzite nitrides and oxides", "design": {"substrate": "GaN", "face": "0001", "first": "In0.125Al0.75Ga0.125N", "second": "Al0.125Ga0.875N"}, "junction": "In₀.₁₂₅Al₀.₇₅Ga₀.₁₂₅N/Al₀.₁₂₅Ga₀.₈₇₅N on GaN(0001)", "substrate": "GaN", "face": "0001", "method": "VASP. Each layer is strained to the substrate's lattice and relaxed in r²SCAN+rVV10. Its band edges are HSE06's, plus the shift that spin–orbit coupling gives the valence edge in r²SCAN. A superlattice of the two, relaxed in r²SCAN, lines them up. An alloy's conduction edge is the centre of its lowest unfolded valley.", "check_against_measurements": {"summary": "Against ten measured wurtzite junctions, all with GaN or ZnO as one side, changes in the barrier for holes were worse than predicting none. That comes from ScAlN on GaN, which missed a second-hand value (Jin et al., 2020, as quoted by Lonergan et al., 2026) by 0.79 eV. Our DFT code gives the same barrier within 0.01, and the cause is unchecked. Scandium was left out of these rules after that was seen. The other nine missed by 0.07 on average, where their measured barriers average only 0.11 and none is over 0.25, so they miss the bar too. Of four barriers for electrons, two came out at about half the measured value, and one at over twice it. Larger barriers are unchecked, and the gaps weren't scored.", "properties": {"barrier for electrons": {"bar": "missed, with only four measured junctions against the six needed, which were 0.18 eV off on barriers that average 0.33", "least_change_taken_as_resolved": "0.35 eV"}, "barrier for holes": {"bar": "missed, with an error in a change of 0.25 eV, or 0.09 without one junction with scandium, where predicting no change has 0.17 and the bar is half of that", "least_change_taken_as_resolved": "0.35 eV"}}, "failed": {"barrier for holes, counting one junction with scandium, which was then left out of the family": "an error in a change of 0.25 eV, against a bar of 0.09 and 0.17 for predicting no change"}}, "limits": "The atoms are at rest and the interfaces abrupt. Each layer is taken as coherent and uniform, whether or not it could be grown so. This method's gaps are mostly too small, by up to about 0.3 eV in cubic III–V compounds, 0.5 in cubic II–VI ones and 0.9 in ZnO, so it can close a narrow gap that is really open. On this polar face the layers' polarisation gives them fields. The barriers are the steps at the interfaces, without those. An alloy's small cell can split its top valence bands without any strain, which lifts its valence edge. The small cell also mixes the valleys, so the conduction edge can lie 0.3 eV above the cell's lowest level, and is then uncertain by about 0.1. The line-up is the mean over two cuts of the alloy's cell, of which the first is shown.", "definition": "A barrier is the step in energy that a carrier meets in passing from the first layer into the second, as the mean of the superlattice's two interfaces. For electrons it is the second layer's conduction edge less the first's, and for holes the first layer's valence edge less the second's.", "barriers_eV": {"HSE06": {"electrons": -0.337, "holes": -0.279}, "HSE06 with spin–orbit coupling": {"electrons": -0.337, "holes": -0.28}}, "alignment_as_calculated": "of type I, with both carriers in the second layer, though its smaller barrier is near enough to zero for the method's error to change the type", "fields_along_0001_in_the_superlattices_layers_MV_per_cm": [2.3, -2.0], "first_layer": {"material": "In0.125Al0.75Ga0.125N", "cell": "one special quasirandom structure of 32 atoms", "unstrained_a_by_Vegards_law_A": 3.167, "mean_strain_in_plane_percent": 0.47, "strain_along_growth_axis_percent": -0.08, "mean_tensile_stress_in_plane_GPa": 2.3, "mean_bond_lengths_A": {"Al–N": 1.907, "Ga–N": 1.958, "In–N": 2.098}, "band_gap_eV": {"HSE06": 4.083, "HSE06 with spin–orbit coupling": 4.084}, "HSE06_valleys_above_conduction_edge_eV": {"Γ": [0.0], "U": [1.59, 1.61, 1.58], "K": [2.04], "M": [2.38, 2.4, 2.32]}, "r2SCAN_splitting_of_top_two_valence_bands_by_strain_and_the_cells_low_symmetry_eV": 0.074, "structure_before_relaxing": {"cell_A": [[6.364, 0.0, 0.0], [-3.182, 5.511, 0.0], [0.0, 0.0, 10.149]], "symbols": ["In", "N", "Al", "N", "Al", "N", "Ga", "N", "Al", "N", "In", "N", "Al", "N", "Al", "N", "Ga", "N", "Al", "N", "Al", "N", "Al", "N", "Al", "N", "Al", "N", "Al", "N", "Al", "N"], "positions_A": [[0.0, 1.837, 1.269], [0.0, 1.837, 3.172], [1.591, 0.919, 3.806], [1.591, 0.919, 0.634], [0.0, 1.837, 6.343], [0.0, 1.837, 8.246], [1.591, 0.919, 8.881], [1.591, 0.919, 5.709], [-1.591, 4.593, 1.269], [-1.591, 4.593, 3.172], [0.0, 3.674, 3.806], [0.0, 3.674, 0.634], [-1.591, 4.593, 6.343], [-1.591, 4.593, 8.246], [0.0, 3.674, 8.881], [0.0, 3.674, 5.709], [3.182, 1.837, 1.269], [3.182, 1.837, 3.172], [4.773, 0.919, 3.806], [4.773, 0.919, 0.634], [3.182, 1.837, 6.343], [3.182, 1.837, 8.246], [4.773, 0.919, 8.881], [4.773, 0.919, 5.709], [1.591, 4.593, 1.269], [1.591, 4.593, 3.172], [3.182, 3.674, 3.806], [3.182, 3.674, 0.634], [1.591, 4.593, 6.343], [1.591, 4.593, 8.246], [3.182, 3.674, 8.881], [3.182, 3.674, 5.709]]}, "structure_after_relaxing": {"cell_A": [[6.364, 0.0, 0.0], [-3.182, 5.511, 0.0], [0.0, 0.0, 10.17]], "symbols": ["In", "N", "Al", "N", "Al", "N", "Ga", "N", "Al", "N", "In", "N", "Al", "N", "Al", "N", "Ga", "N", "Al", "N", "Al", "N", "Al", "N", "Al", "N", "Al", "N", "Al", "N", "Al", "N"], "positions_A": [[-0.011, 1.827, 1.24], [-0.0, 1.696, 3.358], [1.593, 0.898, 3.853], [1.696, 0.836, 0.593], [-0.002, 1.812, 6.378], [-0.035, 1.846, 8.288], [1.616, 0.914, 8.837], [1.599, 0.898, 5.773], [-1.599, 4.601, 1.21], [-1.716, 4.673, 3.114], [0.005, 3.719, 3.847], [-0.002, 3.82, 0.58], [-1.611, 4.586, 6.387], [-1.613, 4.549, 8.266], [-0.001, 3.694, 8.834], [0.003, 3.674, 5.97], [3.188, 1.832, 1.265], [3.185, 1.836, 3.269], [4.773, 0.897, 3.856], [4.664, 0.834, 0.531], [3.185, 1.842, 6.321], [3.218, 1.873, 8.218], [4.75, 0.911, 8.831], [4.766, 0.895, 5.77], [1.596, 4.61, 1.196], [1.719, 4.679, 3.103], [3.181, 3.7, 3.786], [3.181, 3.703, 0.612], [1.612, 4.589, 6.395], [1.611, 4.589, 8.283], [3.181, 3.669, 8.873], [3.18, 3.682, 5.716]]}}, "second_layer": {"material": "Al0.125Ga0.875N", "cell": "one special quasirandom structure of 32 atoms", "unstrained_a_by_Vegards_law_A": 3.172, "mean_strain_in_plane_percent": 0.32, "strain_along_growth_axis_percent": -0.09, "mean_tensile_stress_in_plane_GPa": 1.6, "mean_bond_lengths_A": {"Al–N": 1.899, "Ga–N": 1.949}, "band_gap_eV": {"HSE06": 3.467, "HSE06 with spin–orbit coupling": 3.466}, "HSE06_valleys_above_conduction_edge_eV": {"Γ": [0.0], "U": [2.03, 2.03, 2.03], "K": [2.87], "M": [2.89, 2.9, 2.89]}, "r2SCAN_splitting_of_top_two_valence_bands_by_strain_and_the_cells_low_symmetry_eV": 0.006, "structure_before_relaxing": {"cell_A": [[6.364, 0.0, 0.0], [-3.182, 5.511, 0.0], [0.0, 0.0, 10.291]], "symbols": ["Al", "N", "Ga", "N", "Ga", "N", "Ga", "N", "Ga", "N", "Al", "N", "Ga", "N", "Ga", "N", "Ga", "N", "Ga", "N", "Ga", "N", "Ga", "N", "Ga", "N", "Ga", "N", "Ga", "N", "Ga", "N"], "positions_A": [[0.0, 1.837, 1.286], [0.0, 1.837, 3.216], [1.591, 0.919, 3.859], [1.591, 0.919, 0.643], [0.0, 1.837, 6.432], [0.0, 1.837, 8.361], [1.591, 0.919, 9.004], [1.591, 0.919, 5.788], [-1.591, 4.593, 1.286], [-1.591, 4.593, 3.216], [0.0, 3.674, 3.859], [0.0, 3.674, 0.643], [-1.591, 4.593, 6.432], [-1.591, 4.593, 8.361], [0.0, 3.674, 9.004], [0.0, 3.674, 5.788], [3.182, 1.837, 1.286], [3.182, 1.837, 3.216], [4.773, 0.919, 3.859], [4.773, 0.919, 0.643], [3.182, 1.837, 6.432], [3.182, 1.837, 8.361], [4.773, 0.919, 9.004], [4.773, 0.919, 5.788], [1.591, 4.593, 1.286], [1.591, 4.593, 3.216], [3.182, 3.674, 3.859], [3.182, 3.674, 0.643], [1.591, 4.593, 6.432], [1.591, 4.593, 8.361], [3.182, 3.674, 9.004], [3.182, 3.674, 5.788]]}, "structure_after_relaxing": {"cell_A": [[6.364, 0.0, 0.0], [-3.182, 5.511, 0.0], [0.0, 0.0, 10.3]], "symbols": ["Al", "N", "Ga", "N", "Ga", "N", "Ga", "N", "Ga", "N", "Al", "N", "Ga", "N", "Ga", "N", "Ga", "N", "Ga", "N", "Ga", "N", "Ga", "N", "Ga", "N", "Ga", "N", "Ga", "N", "Ga", "N"], "positions_A": [[0.0, 1.84, 1.289], [-0.0, 1.879, 3.19], [1.584, 0.922, 3.846], [1.553, 0.937, 0.676], [0.0, 1.844, 6.422], [-0.0, 1.839, 8.37], [1.587, 0.919, 9.016], [1.589, 0.919, 5.796], [-1.587, 4.592, 1.289], [-1.556, 4.574, 3.244], [-0.0, 3.668, 3.84], [0.0, 3.633, 0.67], [-1.582, 4.589, 6.421], [-1.586, 4.593, 8.376], [-0.0, 3.671, 9.018], [-0.0, 3.671, 5.739], [3.182, 1.836, 1.28], [3.182, 1.838, 3.225], [4.78, 0.922, 3.846], [4.811, 0.937, 0.676], [3.182, 1.835, 6.431], [3.182, 1.834, 8.385], [4.777, 0.919, 9.016], [4.775, 0.919, 5.796], [1.587, 4.592, 1.289], [1.556, 4.574, 3.244], [3.182, 3.676, 3.855], [3.182, 3.677, 0.654], [1.582, 4.589, 6.421], [1.586, 4.593, 8.376], [3.182, 3.676, 9.005], [3.182, 3.674, 5.805]]}}, "superlattice_before_relaxing": {"cell_A": [[6.364, 0.0, 0.0], [-3.182, 5.511, 0.0], [0.0, 0.0, 30.706]], "symbols": ["In", "N", "Al", "N", "Al", "N", "Ga", "N", "Al", "N", "In", "N", "Al", "N", "Al", "N", "Ga", "N", "Al", "N", "Al", "N", "Al", "N", "Al", "N", "Al", "N", "Al", "N", "Al", "N", "In", "N", "Al", "N", "Al", "N", "In", "N", "Ga", "N", "Al", "N", "Al", "N", "Al", "N", "Al", "N", "Ga", "N", "Ga", "N", "Ga", "N", "Ga", "N", "Al", "N", "Ga", "N", "Ga", "N", "Ga", "N", "Ga", "N", "Ga", "N", "Ga", "N", "Ga", "N", "Ga", "N", "Ga", "N", "Ga", "N", "Al", "N", "Ga", "N", "Ga", "N", "Al", "N", "Ga", "N", "Ga", "N", "Ga", "N", "Ga", "N"], "positions_A": [[-0.011, 1.827, 1.24], [-0.0, 1.696, 3.358], [1.593, 0.898, 3.853], [1.696, 0.836, 0.593], [-0.002, 1.812, 6.378], [-0.035, 1.846, 8.288], [1.616, 0.914, 8.837], [1.599, 0.898, 5.773], [-1.599, 4.601, 1.21], [-1.716, 4.673, 3.114], [0.005, 3.719, 3.847], [-0.002, 3.82, 0.58], [-1.611, 4.586, 6.387], [-1.613, 4.549, 8.266], [-0.001, 3.694, 8.834], [0.003, 3.674, 5.97], [3.188, 1.832, 1.265], [3.185, 1.836, 3.269], [4.773, 0.897, 3.856], [4.664, 0.834, 0.531], [3.185, 1.842, 6.321], [3.218, 1.873, 8.218], [4.75, 0.911, 8.831], [4.766, 0.895, 5.77], [1.596, 4.61, 1.196], [1.719, 4.679, 3.103], [3.181, 3.7, 3.786], [3.181, 3.703, 0.612], [1.612, 4.589, 6.395], [1.611, 4.589, 8.283], [3.181, 3.669, 8.873], [3.18, 3.682, 5.716], [-0.011, 1.827, 11.41], [-0.0, 1.696, 13.529], [1.593, 0.898, 14.024], [1.696, 0.836, 10.763], [-1.599, 4.601, 11.38], [-1.716, 4.673, 13.284], [0.005, 3.719, 14.018], [-0.002, 3.82, 10.75], [3.188, 1.832, 11.435], [3.185, 1.836, 13.44], [4.773, 0.897, 14.026], [4.664, 0.834, 10.701], [1.596, 4.61, 11.366], [1.719, 4.679, 13.273], [3.181, 3.7, 13.956], [3.181, 3.703, 10.783], [0.0, 1.84, 16.544], [0.0, 1.879, 18.445], [1.584, 0.922, 19.101], [1.553, 0.937, 15.931], [0.0, 1.844, 21.678], [0.0, 1.839, 23.625], [1.587, 0.919, 24.271], [1.589, 0.919, 21.051], [-1.587, 4.592, 16.545], [-1.556, 4.574, 18.5], [0.0, 3.668, 19.095], [0.0, 3.633, 15.925], [-1.582, 4.589, 21.676], [-1.586, 4.593, 23.631], [0.0, 3.671, 24.273], [0.0, 3.671, 20.994], [3.182, 1.836, 16.535], [3.182, 1.838, 18.48], [4.78, 0.922, 19.101], [4.811, 0.937, 15.931], [3.182, 1.835, 21.686], [3.182, 1.834, 23.64], [4.777, 0.919, 24.271], [4.775, 0.919, 21.051], [1.587, 4.592, 16.545], [1.556, 4.574, 18.5], [3.182, 3.676, 19.11], [3.182, 3.677, 15.91], [1.582, 4.589, 21.676], [1.586, 4.593, 23.631], [3.182, 3.676, 24.26], [3.182, 3.674, 21.06], [0.0, 1.84, 26.845], [0.0, 1.879, 28.745], [1.584, 0.922, 29.401], [1.553, 0.937, 26.231], [-1.587, 4.592, 26.845], [-1.556, 4.574, 28.8], [0.0, 3.668, 29.396], [0.0, 3.633, 26.225], [3.182, 1.836, 26.835], [3.182, 1.838, 28.781], [4.78, 0.922, 29.401], [4.811, 0.937, 26.231], [1.587, 4.592, 26.845], [1.556, 4.574, 28.8], [3.182, 3.676, 29.411], [3.182, 3.677, 26.21]]}, "superlattice_after_relaxing": {"cell_A": [[6.364, 0.0, 0.0], [-3.182, 5.511, 0.0], [0.0, 0.0, 30.706]], "symbols": ["In", "N", "Al", "N", "Al", "N", "Ga", "N", "Al", "N", "In", "N", "Al", "N", "Al", "N", "Ga", "N", "Al", "N", "Al", "N", "Al", "N", "Al", "N", "Al", "N", "Al", "N", "Al", "N", "In", "N", "Al", "N", "Al", "N", "In", "N", "Ga", "N", "Al", "N", "Al", "N", "Al", "N", "Al", "N", "Ga", "N", "Ga", "N", "Ga", "N", "Ga", "N", "Al", "N", "Ga", "N", "Ga", "N", "Ga", "N", "Ga", "N", "Ga", "N", "Ga", "N", "Ga", "N", "Ga", "N", "Ga", "N", "Ga", "N", "Al", "N", "Ga", "N", "Ga", "N", "Al", "N", "Ga", "N", "Ga", "N", "Ga", "N", "Ga", "N"], "positions_A": [[0.001, 1.837, 1.261], [0.002, 1.704, 3.371], [1.594, 0.906, 3.869], [1.693, 0.842, 0.582], [-0.002, 1.818, 6.384], [-0.035, 1.852, 8.285], [1.617, 0.919, 8.833], [1.6, 0.905, 5.778], [-1.593, 4.616, 1.227], [-1.713, 4.684, 3.123], [0.002, 3.725, 3.863], [0.001, 3.828, 0.588], [-1.611, 4.592, 6.392], [-1.614, 4.555, 8.262], [-0.0, 3.702, 8.829], [0.003, 3.68, 5.975], [3.183, 1.837, 1.278], [3.183, 1.842, 3.277], [4.773, 0.905, 3.865], [4.672, 0.842, 0.581], [3.186, 1.849, 6.326], [3.219, 1.88, 8.214], [4.75, 0.916, 8.826], [4.766, 0.902, 5.771], [1.595, 4.615, 1.225], [1.716, 4.684, 3.12], [3.183, 3.707, 3.794], [3.183, 3.716, 0.663], [1.614, 4.595, 6.398], [1.613, 4.595, 8.277], [3.181, 3.675, 8.871], [3.182, 3.688, 5.716], [-0.012, 1.834, 11.389], [-0.002, 1.698, 13.494], [1.588, 0.9, 13.997], [1.696, 0.839, 10.751], [-1.598, 4.606, 11.369], [-1.715, 4.673, 13.265], [0.003, 3.717, 14.007], [-0.002, 3.827, 10.735], [3.188, 1.835, 11.426], [3.185, 1.834, 13.419], [4.776, 0.9, 14.002], [4.662, 0.838, 10.689], [1.594, 4.615, 11.356], [1.715, 4.678, 13.257], [3.181, 3.699, 13.927], [3.18, 3.707, 10.773], [-0.0, 1.799, 16.559], [-0.0, 1.845, 18.463], [1.587, 0.91, 19.114], [1.562, 0.912, 15.906], [-0.001, 1.836, 21.674], [-0.0, 1.835, 23.623], [1.584, 0.915, 24.267], [1.592, 0.911, 21.063], [-1.614, 4.586, 16.586], [-1.571, 4.562, 18.532], [-0.001, 3.648, 19.081], [-0.0, 3.625, 16.115], [-1.578, 4.579, 21.674], [-1.583, 4.59, 23.63], [-0.0, 3.665, 24.266], [-0.001, 3.659, 20.989], [3.181, 1.83, 16.516], [3.181, 1.828, 18.474], [4.776, 0.91, 19.114], [4.801, 0.912, 15.909], [3.181, 1.823, 21.696], [3.182, 1.827, 23.648], [4.78, 0.915, 24.267], [4.771, 0.911, 21.063], [1.612, 4.586, 16.588], [1.57, 4.562, 18.534], [3.182, 3.657, 19.136], [3.18, 3.674, 15.846], [1.577, 4.579, 21.673], [1.583, 4.59, 23.63], [3.182, 3.675, 24.244], [3.182, 3.661, 21.081], [0.0, 1.846, 26.846], [0.0, 1.894, 28.761], [1.606, 0.921, 29.358], [1.549, 0.94, 26.229], [-1.589, 4.59, 26.823], [-1.56, 4.574, 28.774], [0.0, 3.701, 29.387], [0.0, 3.632, 26.219], [3.182, 1.845, 26.806], [3.182, 1.859, 28.745], [4.758, 0.922, 29.358], [4.815, 0.94, 26.229], [1.59, 4.59, 26.824], [1.561, 4.574, 28.775], [3.183, 3.683, 29.401], [3.182, 3.682, 26.19]]}, "run_times": ["r²SCAN+rVV10 relaxation of a strained layer in VASP, 2 runs (32 atoms): 1,412 to 2,265 s each on 16 vCPUs (AMD EPYC, Intel Xeon).", "r²SCAN and HSE06 levels of a strained layer in VASP, 2 runs (32 atoms): 866 to 2,691 s each on 16 vCPUs (Intel Xeon).", "r²SCAN levels of a strained layer, without and with spin–orbit coupling, in VASP, 2 runs (32 atoms): 656 to 847 s each on 16 vCPUs (Intel Xeon).", "r²SCAN relaxation of the superlattice in VASP, 3 runs (96 atoms): 2,918 to 7,458 s each on 60 vCPUs (AMD EPYC)."]}